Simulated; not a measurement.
{"formula": "TlMgPuO6", "space_group": "P4_2nm", "property": "magnetic ground state among collinear orders", "method": {"name": "r²SCAN", "program": "dft", "known_error": "On compounds of Ce, Yb and the actinides in our tests, it told rightly whether a magnet has a net moment or is an antiferromagnet in 29 of 41, and gave moments to 30 of 43 that have no magnetic order."}, "notes": ["The moments are spins alone, and a site's is that within a sphere whose radius is about 0.4 of its atom's shortest bond.", "A label such as O1 counts that element's sites, in the structure's order.", "The values with spin–orbit coupling rest on a further run, with no atom moved and the spins started along c. All the others leave it out. A small change in an actinide's spin doesn't show that the coupling matters little.", "A partly filled 5f shell has several states in r²SCAN, and a calculation can end in one that is up to 0.1 eV per atom above the lowest, with another gap and another ranking of the magnetic orders.", "The moments on plutonium are the spins alone, without the orbital moment, which opposes the spin and is usually as large or larger. The real moments on plutonium, and their order, may be quite different, or they may vanish.", "r²SCAN puts the filled 5f levels of plutonium too high and the empty ones too low, so the real gap may be much wider than r²SCAN's, as it was by 1.5 to 2 eV in our tests of three dioxides.", "With spin–orbit coupling a gap in r²SCAN is usually too narrow, so it needn't be nearer the real one than the gap without."], "caution": "Some of these results are doubtful; see the notes after them.", "structure": {"cell": {"a": 4.902, "c": 9.741}, "sites": [["Tl", "2a", 0, 0, 0], ["Mg", "2a", 0, 0, 0.3316], ["Pu", "2a", 0, 0, 0.6661], ["O", "4c", 0.183, 0.183, 0.5053], ["O", "4c", 0.2004, 0.2004, 0.8148], ["O", "4c", 0.2114, 0.2114, 0.174]], "relaxed_in": "r²SCAN", "starting_structure": "a calculated one from the Alexandria database"}, "values": {"magnetic_order": "antiferromagnetic", "kind_of_order_is_decided_in_this_method": true, "net_moment_μB_per_formula_unit": 0.0, "site_moments_μB": {"Pu": [1.2, -1.2], "O1": [0.06, -0.06], "O2": [0.07, -0.07], "O3": [0.06, -0.06]}, "with_spin_orbit": {"sizes_of_spin_moments_μB": {"Pu": 1.09}}, "without_it_on_the_same_k_points": {"sizes_of_spin_moments_μB": {"Pu": 1.2}}, "list_of_orders": [{"order": "the ground state's order (spins opposed in half of the Pu–Pu pairs at 4.90 Å and half at 5.98 Å)", "energy_meV_per_magnetic_atom": -0.9}, {"order": "parallel spins", "energy_meV_per_magnetic_atom": 0}, {"order": "spins opposed in none of the Pu–Pu pairs at 4.90 Å and half at 5.98 Å", "energy_meV_per_magnetic_atom": 0.3}, {"order": "spins opposed in all of the Pu–Pu pairs at 4.90 Å and half at 5.98 Å", "energy_meV_per_magnetic_atom": 0.4}]}, "ground_state": {"method": "r²SCAN", "program": "dft", "energy_above_hull_meV_per_atom": 86}, "notes_on_the_results": {"notes": ["By their coarse meshes of k-points, the list's energies can be several meV off.", "Spins are opposed in half of the Pu–Pu pairs at 4.90 Å and in half at 5.98 Å. The spins form (100) layers 2.5 Å apart, two up and two down.", "This is the lowest state found from eight collinear starts. The list's distances and energies, per Pu, are from rougher runs with fewer k-points, on the structure relaxed from parallel spins. With the full k-points, and relaxed only where that promised a gain, this state lies 0.9 meV per Pu below parallel spins. Relaxing this order promised next to no gain, so its structure is the one to which the parallel start relaxed. The list leaves out further states, from +0.6 up.", "The ground state's band edges weren't searched for again with spin–orbit coupling, so its gap with that may be too wide."]}}